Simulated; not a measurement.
{"formula": "Ir2S3", "space_group": "Pbcn", "property": "point defect", "of": {"defect": "Pm on Ir's site"}, "method": {"name": "r²SCAN supercell at one k-point, searched from several starting structures in PBEsol, corrected for its size, and set against HSE06's band edges, with the 4f electrons of Pm held in the core, as many as Pm³⁺ has", "program": "VASP 6.6.1, with our DFT code for the band edges and the permittivity, and pydefect 0.10.1 for the correction", "known_error": "This sort of defect wasn't checked systematically, but donors' levels deeper than 0.1 eV were 0.4 eV from measured ones on average, and anion vacancies' 0.6 eV; any level at which the 4f shell of Pm gains or loses an electron is missing, and so is any charge that needs one; formation energies were 0.5 eV off for Schottky and Frenkel pairs, nearly all in halides, and a like calculation of neutral oxygen vacancies was 0.8 eV off."}, "notes": ["Charges from +2 to −2 were calculated, in a supercell of 80 atoms whose images lie 12.1 Å apart. There, at one mean-value k-point, away from Γ, VASP relaxed 13 defect structures with PBEsol, and then, with r²SCAN, the best at each charge that the defect held. A relaxation stops, often at its first step in the second functional, once it is predicted to gain under 4 meV more in the first or 8 meV in the second, and that gain is counted. One that runs out of steps may have up to 50 meV left. The size correction (after Kumagai and Oba) uses a static permittivity of 16.7 to 18.4 by axis.", "The 4f electrons of Pm are held in the core, so any band edge, level or trapping that they would bring is left out."], "caution": "Some of these results are doubtful; see the notes after them.", "values": {"host_band_gap_eV": 1.78, "stable_charges": [0], "transition_levels": [], "formation_energy_with_fermi_level_at_valence_band_top_eV": {"+2": 3.38, "+1": 3.12, "0": 3.05}, "formation_energy_with_fermi_level_in_mid_gap_eV": 3.05, "growth_for_these_energies": {"favours_the_defect": "most", "chemical_potentials_from_elements_at_0_K_eV": {"Pm": -4.73, "Ir": 0.0}, "in_equilibrium_with": ["solid Pm₂S₃ (structure by analogy)"]}}, "structure": {"cell": {"a": 8.502, "b": 6.027, "c": 6.167}, "sites": [["Ir", "8d", 0.1078, 0.2493, 0.0297], ["S", "4c", 0, 0.5452, 0.25], ["S", "8d", 0.1502, 0.1093, 0.391]], "relaxed_in": "r²SCAN", "starting_structure": "a calculated one from the Materials Project"}, "ground_state": {"method": "r²SCAN", "program": "our DFT code", "energy_above_hull_meV_per_atom": 0, "magnetic_order": "none"}, "notes_on_the_results": {"notes": ["Aligned by the mean electrostatic potential, HSE06's valence-band top lies 0.42 eV below r²SCAN's, and its conduction-band bottom 0.32 eV above r²SCAN's, whose gap is 1.04 eV with the supercell's settings. These values leave out spin–orbit coupling, which narrows the ground state's gap by 0.04 eV. Unless it is said below, a deep level stays put while those edges move, so its depth changes by that edge's shift.", "The defect is neutral at every Fermi level, with no level in the gap. No positive state was found to be stable in the gap (though the crossing (+1/0) lies only 0.06 eV inside the valence band).", "At a charge of 0, it has 6 S at 2.54 to 2.86 Å, where Ir had 6 S at 2.31 to 2.42 Å, and lies 0.6 Å off the site.", "At a charge of +2 and +1, where it isn't stable, the last carriers may be the band's own, which only so small a cell holds near the defect. An electron that might trap itself beside it wasn't sought. Only the nearest neighbours are listed, so longer bonds may be left out.", "Another form of this crystal is 1 meV per atom lower, so this one may be unstable to a distortion that this supercell can't hold.", "The remaining notes are on the crystal's structure and ground state.", "At its size, the gap in r²SCAN is typically 20 to 40% too narrow, by our tests, and can be under half the real one."]}, "run_times": {"this_property": ["Our DFT code, r²SCAN single point (20 atoms, 36 k-points): 16 s on 4 vCPUs (AMD EPYC).", "Our DFT code, HSE06 single point with band energies (20 atoms, 64 k-points, bands at 3 k-points): 4.0 min on 16 vCPUs (AMD EPYC).", "Our DFT code, r²SCAN single point with band energies (20 atoms, 64 k-points, bands at 4 k-points): 18 s on 4 vCPUs (AMD EPYC).", "Our DFT code, r²SCAN DFPT Γ-point phonons, permittivity and Born charges with their ground state (20 atoms, 72 k-points, further k-points of its own for the field's response): 2.4 min on 16 vCPUs (AMD EPYC).", "pydefect, finite-size charge corrections, 14 runs: 2 to 3 s each on 4 vCPUs, summing to 40 s.", "Its runs, timed or not, include those on the perfect crystal, and any on an element, but not those behind its hull of competing phases."]}}